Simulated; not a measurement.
{"formula": "AuSnIrSe3", "space_group": "Cmcm", "property": "orbital make-up of the electronic states", "method": {"name": "r²SCAN, with Löwdin's projections of the states", "program": "our DFT code", "known_error": "In our tests on 61 crystals, our DFT code and VASP agreed within 0.05 eV on a centre and 1 point on a share nine times in ten, but another choice of orbitals often changes a share by 10 to 60% of itself, and typically moves a centre by 0.1 eV, or by 0.3 for an early metal's d and 0.7 for a metal's p."}, "notes": ["Our DFT code projects the states on free atoms' orbitals, made orthogonal by Löwdin's method, and our own script averages over energy, so counts and shares are approximate.", "A shell's centre is the mean energy of the middle 80% of its filled states, over all its element's atoms, and its marks are the means around their 10% and 90% points. Its count includes its share of the bonds, so a formally empty shell has one too.", "Energies are from the Fermi level, and states are counted down to −12 eV, or −17 for Sn 5s, Sn 5p and Se 4p. A shell may have gaps between its marks, so its centre is a mean and needn't be a level. Weight in a distant band can pull a mark far out, and the centre too.", "Densities of states are of both spins, and are converged to about 5%, except beside narrow peaks and in dips. Those at the Fermi level are averaged over about 0.1 eV, so beside a steep edge they take in its tail.", "The rest of the states lies in shells that aren't named, such as most elements' outer s, or in no orbital, as between the atoms. Most metals' empty p shells aren't projected on, so their neighbours' counts and shares take in part of that weight."], "values": {"filled_shells": {"Au 5d": {"electrons_per_atom": 9.6, "centre_eV": -4.13, "lower_mark_eV": -5.4, "upper_mark_eV": -2.4}, "Sn 5s": {"electrons_per_atom": 1.6, "centre_eV": -6.93, "lower_mark_eV": -9.9, "upper_mark_eV": -1.7}, "Sn 5p": {"electrons_per_atom": 2.2, "centre_eV": null, "lower_mark_eV": null, "upper_mark_eV": -0.7}, "Ir 5d": {"electrons_per_atom": 7.7, "centre_eV": -2.9, "lower_mark_eV": -5.5, "upper_mark_eV": -0.9}, "Se 4p": {"electrons_per_atom": 4.4, "centre_eV": -3.75, "lower_mark_eV": -6.5, "upper_mark_eV": -0.9}}, "states_at_the_fermi_level_per_eV_per_atom": 0.42, "mean_states_per_eV_per_atom_in_ranges_from_the_fermi_level": {"−1.5 to 0 eV": 0.59, "−0.3 to 0 eV": 0.5, "0 to 0.3 eV": 0.27, "0 to 1.5 eV": 0.21}, "shares_at_the_fermi_level_percent": {"Se 4p": 45, "Ir 5d": 21, "Sn 5p": 11, "Au 5d": 9, "Sn 5s": 4, "the rest": 8}, "states_at_the_fermi_level_per_eV_per_atom_of_its_element": {"Au 5d": 0.23, "Sn 5s": 0.11, "Sn 5p": 0.29, "Ir 5d": 0.54, "Se 4p": 0.39}}, "structure": {"cell": {"a": 3.79, "b": 15.283, "c": 9.627}, "sites": [["Au", "4c", 0, 0.3065, 0.25], ["Sn", "4c", 0, 0.6759, 0.25], ["Ir", "4a", 0, 0, 0], ["Se", "4c", 0, 0.0457, 0.25], ["Se", "8f", 0, 0.3935, 0.0241]], "relaxed_in": "r²SCAN", "starting_structure": "a calculated one from the Open Quantum Materials Database"}, "ground_state": {"method": "r²SCAN", "program": "our DFT code", "energy_above_hull_meV_per_atom": 116, "magnetic_order": "none"}, "notes_on_the_results": {"notes": ["Part of Sn 5p lies far down, among the s bands, which pull its lower mark down to −11.3 eV, and can pull its centre too, which comes out at −4.06 eV, so neither is given as a value.", "Within 1.5 eV of the Fermi level the density of states, per eV and atom and averaged over about 0.1 eV, is highest (0.80) at −1.15 eV. Within 1.5 eV of the Fermi level it is lowest (0.12) at +0.55 eV.", "These states are calculated without spin–orbit coupling, which would split Au 5d, Ir 5d, Se 4p and Sn 5p."]}, "run_times": {"this_property": ["Our DFT code, r²SCAN single point with density of states (12 atoms, 400 k-points, 2,268-point k-mesh for the density of states): 63 s on 16 vCPUs (AMD EPYC)."]}}